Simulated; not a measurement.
{"material": "HfO2 with La on 6.25% of the cation sites and compensating vacancies on 1.56% of the O sites, as a (111) film at +3% biaxial strain", "series": ["Fluorite oxides with 2 La on cation sites and 1 anion vacancy, in a cell of 32 formula units, as a (111) film at +3% strain: the host changes", "HfO2 with 2 X on cation sites and 1 anion vacancy, in a cell of 32 formula units, as a (111) film at +3% strain: the element X changes", "HfO2 with 2 La on cation sites and 1 anion vacancy, in a cell of 32 formula units, as a (111) film: the strain changes"], "method": "Plane-wave PAW DFT in our DFT code, with static nuclei, in a neutral periodic cell of 32 formula units, Hf30La2O63. Structures were searched with the learned potential PET-MAD, which also proposed the steps, and relaxed on r²SCAN+rVV10's forces at the k-point (¼, ¼, ¼). Values in r²SCAN, PBEsol and LDA are each relaxed again in that functional, on its own lattice, and HSE06's are single points on the r²SCAN+rVV10 structures. Energies, gaps and charges are taken on four k-points that include Γ, after a search for lower electronic states, which also tries spin in the main method, and in the others if the gap is narrow. A gap is between the last filled and the first empty level there, a defect's included. The smooth cutoff is centred at 570 eV, or 510 eV in HSE06. The film is a bulk cell with no surfaces, whose plane is held at this strain from the same composition's stress-free polar phase (positive is tensile). It can stretch and shear out of that plane. The polar phase's long axis is a, its polar and spacer layers alternate along b, and its polar axis is c. Space groups are those of the pure oxides. The starting state was tested for a plateau by relaxing its atoms further, towards 0.001 eV/Å, and then its cell if they moved, and any fall of over 0.5 meV per formula unit was kept. The reversed states and any minimum on a route weren't tested so. The cations are in one fixed quasi-random arrangement. Coordinations are Hoppe's effective ones, with their weighted bond lengths. The dopants' and vacancies' sites aren't searched again in the reversed state, so it can differ in energy. Uniform reversal is a climbing elastic band on which the rows of anions along c are held in step, as is the ions' net shift along a and b. The atoms are otherwise free. A barrier is its top over the starting state. That top wasn't tested for a second unstable direction, so a lower way may lie beside it. The polarisation is half the charge that a reversal moves along c, by Berry phases. Those phases, and the images' and the reversed state's energies, are at (¼, ¼, ¼). The steepest slope is the field along c at which the band's own path would run downhill throughout. Nothing is relaxed in a field, so it only estimates the intrinsic coercive field. Real films switch by nuclei and moving walls, at lower fields. The free path holds no atoms, and its barrier depends on the cell's size. It was searched with PET-MAD, on which its way between the saddles rests. The other methods have only the saddle that is highest in the main one.", "known_errors": ["The checks against measurements give mean differences, for r²SCAN+rVV10 unless another method is named. Our marks were set beforehand. A value's is in brackets, and changes between compositions or stresses have to be within 50% of their size, with 80% going the right way.", "The polarisation by the tetragonal route, against spontaneous ones inferred from Y-doped HfO2 films: 12% off on 3 values (mark 20%). This met our marks.", "That polarisation, against √3 times the remanent one of (111) HfO2 films with Ce, Y or Zr: 2.1 times as large on 5 values (mark 20%); the changes are 46% off; 2 of 2 go the right way. This missed our marks. A remanent value counts only the part of a film that is polar and switches.", "The steepest slope of a uniform reversal's energy against its polarisation, on the route where it's least, against the coercive fields along c of (111) HfO2 films with Ce, Y or Zr: 7.7 times as large on 5 values (mark 50%). This missed our marks. Films switch by nuclei and moving walls.", "Barriers have no measured values. Other dopants weren't checked, nor the effects of vacancies or strain.", "VASP's r²SCAN+rVV10 differs by 4% on 22 barriers (of 74 meV per formula unit on average).", "In undoped crystals, on 24 barriers (of 106 meV per formula unit on average), the differences from the RPA are 5% for r²SCAN+rVV10, 7% for r²SCAN, 5% for PBEsol, 9% for LDA and 12% for HSE06.", "The free path is searched twice, the second time harder, and the lower sound one is kept. ", "Our DFT code warns that the Berry phases' mesh is coarse, but 2×2×4 k-points changed 15 polarisations by 0.3% at most.", "Another quasi-random arrangement of the dopants changed 48 uniform barriers by 11% on average, and 37 meV per formula unit at most."], "doubts": ["Some of these results are doubtful; see the notes after them."], "starting_state": {"r²SCAN+rVV10": {"a_b_c_A": [5.333, 5.114, 5.134], "angles_deg": [92.1, 92.2, 91.9], "volume_per_cation_site_A3": 34.93, "by_element": {"La": {"coordination": 6.6, "bond_A": 2.413, "bader_charge_e": 2.15}, "Hf": {"coordination": 6.4, "bond_A": 2.135, "bader_charge_e": 2.73}, "O": {"coordination": 3.2, "bond_A": 2.143, "bader_charge_e": -1.37}}, "mean_anion_shifts_from_fluorite_A": {"tetragonal_along_a": 0.369, "polar_along_c": 0.23, "antipolar_along_c": 0.249}, "mean_stress_in_the_plane_GPa": 8.0}, "gap_eV": {"r²SCAN+rVV10": 4.06, "HSE06": 5.14}}, "uniform_reversal": {"by the tetragonal structure": {"motion": "The threefold oxygens go back through their fluorite sites, and the same layers end polar.", "barrier_meV_per_formula_unit": {"r²SCAN+rVV10": 45.3, "PBEsol": 37.1, "LDA": 42.7, "HSE06": 41.3}, "polarisation_uC_per_cm2": {"r²SCAN+rVV10": 37.1, "PBEsol": 37.0, "LDA": 41.3}, "steepest_slope_as_a_field_there_and_back_MV_per_cm": {"PBEsol": [27.5, 3.1]}, "reversed_state's_energy_meV_per_formula_unit": {"r²SCAN+rVV10": 35.1, "PBEsol": 29.9, "LDA": 30.9}, "no_field": "In r²SCAN+rVV10 and LDA the band takes another way, or is too irregular for one.", "r²SCAN+rVV10": {"tetragonal_minimum": "none, so the band may pass by other structures", "polarisation_normal_to_the_film_uC_per_cm2": 20.9, "anions'_mean_travel_against_the_cations_A": 0.432, "effective_charge_of_an_anion_over_that_travel_e": -1.9, "images": {"charge_switched_uC_per_cm2": [0.0, 7.6, 16.0, 26.1, 34.7, 40.2, 42.1, 41.4, 42.3, 46.0, 55.7, 66.2, 74.2], "energy_meV_per_formula_unit": [0.0, 4.6, 10.7, 12.7, 17.4, 20.8, 23.6, 29.2, 39.2, 45.1, 40.4, 38.6, 35.1], "largest_force_left_eV_per_A": 0.05}}, "top": {"r²SCAN+rVV10": {"a_b_c_A": [5.306, 5.148, 5.097], "angles_deg": [92.2, 92.9, 91.8], "volume_per_cation_site_A3": 34.71, "by_element": {"La": {"coordination": 6.9, "bond_A": 2.391, "bader_charge_e": 2.15}, "Hf": {"coordination": 6.1, "bond_A": 2.118, "bader_charge_e": 2.73}, "O": {"coordination": 3.1, "bond_A": 2.128, "bader_charge_e": -1.37}}, "mean_anion_shifts_from_fluorite_A": {"tetragonal_along_a": 0.332, "polar_along_c": -0.039, "antipolar_along_c": -0.116}, "mean_stress_in_the_plane_GPa": 2.7}, "gap_eV": {"r²SCAN+rVV10": 3.81, "HSE06": 4.9}}}, "with the layers changing roles": {"motion": "The spacer layers turn polar as the polar ones turn into spacers. Halfway is the Pbcn structure, or the tetragonal one where the antipolar shift vanishes.", "no_band_to_a_reversed_state": "In r²SCAN+rVV10 the reversed state distorted past our own limits for counting it as that phase, or changed its variant. It ended 0.38 Å rms from the pure polar phase, with 7 atoms over 0.7 Å from its sites, and 44% of the way to the monoclinic phase."}, "across the cation planes": {"motion": "The threefold oxygens go on through a plane of cations, by the Pbcm structure. That moves charge the opposite way to the other two routes.", "barrier_meV_per_formula_unit": {"r²SCAN+rVV10": 168.4, "PBEsol": 166.1, "LDA": 163.5, "HSE06": 195.1}, "polarisation_uC_per_cm2": {"r²SCAN+rVV10": 73.7, "PBEsol": 74.2, "LDA": 72.6}, "steepest_slope_as_a_field_there_and_back_MV_per_cm": {"r²SCAN+rVV10": [19.4, 18.0], "PBEsol": [19.7, 18.7], "LDA": [21.4, 20.0]}, "reversed_state's_energy_meV_per_formula_unit": {"r²SCAN+rVV10": -0.4, "PBEsol": -1.8, "LDA": -3.2}, "r²SCAN+rVV10": {"polarisation_normal_to_the_film_uC_per_cm2": 41.5, "anions'_mean_travel_against_the_cations_A": 0.798, "effective_charge_of_an_anion_over_that_travel_e": -2.05, "images": {"charge_switched_uC_per_cm2": [0.0, 9.0, 20.4, 33.8, 51.7, 72.8, 93.1, 111.2, 126.3, 138.5, 147.5], "energy_meV_per_formula_unit": [0.0, 9.4, 47.8, 101.9, 148.6, 168.0, 150.3, 105.8, 49.4, 9.8, -0.4], "largest_force_left_eV_per_A": 0.07}}, "top": {"r²SCAN+rVV10": {"a_b_c_A": [5.358, 5.053, 5.092], "angles_deg": [93.4, 92.4, 92.3], "volume_per_cation_site_A3": 34.34, "by_element": {"La": {"coordination": 6.4, "bond_A": 2.434, "bader_charge_e": 2.15}, "Hf": {"coordination": 6.1, "bond_A": 2.129, "bader_charge_e": 2.71}, "O": {"coordination": 3.0, "bond_A": 2.127, "bader_charge_e": -1.36}}, "mean_anion_shifts_from_fluorite_A": {"tetragonal_along_a": 0.339, "polar_along_c": 0.619, "antipolar_along_c": 0.612}, "mean_stress_in_the_plane_GPa": 9.4}, "gap_eV": {"r²SCAN+rVV10": 4.06, "HSE06": 5.12}}}}, "easiest_uniform_route": {"r²SCAN+rVV10": "by the tetragonal structure", "PBEsol": "by the tetragonal structure", "LDA": "by the tetragonal structure", "HSE06": "by the tetragonal structure"}, "lowest_free_path_found": {"search": "PET-MAD relaxed 8 paths, towards 2 reversed states. The one that was kept, by its r²SCAN+rVV10 top, began as the route by the tetragonal structure, taken as a moving front. It has 1 high summit in PET-MAD, of which r²SCAN+rVV10 refined 1.", "barrier_meV_per_formula_unit": {"r²SCAN+rVV10": 36.8, "PBEsol": 31.1, "LDA": 33.1, "HSE06": 31.8}, "note": "Its rows of oxygen are in step at its top, as at a saddle of uniform reversal, though a single atom can lead the motion there. That top is lower than the bands above found.", "PET-MAD": {"deepest_well_on_the_way_under_both_polar_states_meV_per_formula_unit": 3}, "r²SCAN+rVV10": {"barrier_eV_per_cell": 1.18, "rows_of_oxygen_at_the_top": {"under a fifth of the way": 0, "on their way": 0, "over four fifths of the way": 8}}, "top": {"r²SCAN+rVV10": {"a_b_c_A": [5.342, 5.129, 5.112], "angles_deg": [92.2, 92.3, 91.6], "volume_per_cation_site_A3": 34.95, "by_element": {"La": {"coordination": 6.6, "bond_A": 2.375, "bader_charge_e": 2.15}, "Hf": {"coordination": 6.2, "bond_A": 2.127, "bader_charge_e": 2.73}, "O": {"coordination": 3.2, "bond_A": 2.136, "bader_charge_e": -1.37}}, "mean_anion_shifts_from_fluorite_A": {"tetragonal_along_a": 0.362, "polar_along_c": -0.175, "antipolar_along_c": -0.212}, "mean_stress_in_the_plane_GPa": 5.6}, "gap_eV": {"r²SCAN+rVV10": 3.63, "HSE06": 4.72}}}, "changes": {"from": "HfO2 with La on 6.25% of the cation sites and compensating vacancies on 1.56% of the O sites, as a (111) film at 0% biaxial strain", "the barrier to uniform reversal by the tetragonal structure, in meV per formula unit": {"r²SCAN+rVV10": -27.9, "PBEsol": -27.6, "LDA": -23.4, "HSE06": -23.6, "methods_agree_on_the_sign": "yes among these, but the polar phase isn't kept in r²SCAN"}, "the barrier to uniform reversal across the cation planes, in meV per formula unit": {"r²SCAN+rVV10": 14.9, "PBEsol": 13.1, "LDA": 12.1, "HSE06": 16.9, "methods_agree_on_the_sign": "yes among these, but the polar phase isn't kept in r²SCAN"}, "the barrier on the lowest free path found, in meV per formula unit": {"methods_agree_on_the_sign": "too close to tell among these, but the polar phase isn't kept in r²SCAN, and there is no value in PBEsol and LDA", "note": "In the other case the free path's top may not be its true saddle. The two paths lead to different reversed states, by different routes, which the methods can rank differently. The two paths differ in kind, as only one has its rows in step at its top."}, "the polarisation that reverses by the tetragonal structure, in μC/cm²": {"r²SCAN+rVV10": -10.7, "PBEsol": -11.1, "LDA": -9.0, "methods_agree_on_the_sign": "yes among these, but the polar phase isn't kept in r²SCAN"}, "the polarisation that reverses across the cation planes, in μC/cm²": {"r²SCAN+rVV10": 7.3, "PBEsol": 7.7, "LDA": 6.4, "methods_agree_on_the_sign": "yes among these, but the polar phase isn't kept in r²SCAN"}}, "r²SCAN+rVV10_structure_at_the_top_by_the_tetragonal_structure": {"cell_A": [[10.607, -0.101, -0.295], [-0.235, 10.289, -0.295], [-0.235, -0.101, 10.19]], "fractional_positions": {"La": "0.9854 0.9973 0.0215; 0.2580 0.4920 0.2692", "Hf": "0.9938 0.9994 0.5236; 0.0161 0.2390 0.2762; 0.0058 0.2638 0.7649; 0.9839 0.5095 0.0263; 0.9980 0.4961 0.5227; 0.0177 0.7391 0.2785; 0.0106 0.7510 0.7637; 0.2479 0.9878 0.2763; 0.2568 0.9846 0.7597; 0.2219 0.2332 0.0122; 0.2467 0.2300 0.5278; 0.2608 0.4879 0.7645; 0.2321 0.7462 0.0219; 0.2484 0.7308 0.5293; 0.4732 0.0231 0.0260; 0.4937 0.0142 0.5221; 0.5209 0.2535 0.2758; 0.5130 0.2688 0.7622; 0.4960 0.5293 0.0104; 0.5003 0.5161 0.5262; 0.5177 0.7547 0.2724; 0.5087 0.7752 0.7574; 0.7470 0.9996 0.2594; 0.7578 0.9906 0.7482; 0.7307 0.2403 0.0166; 0.7517 0.2370 0.5149; 0.7500 0.5031 0.2544; 0.7616 0.4908 0.7572; 0.7333 0.7527 0.0033; 0.7525 0.7323 0.5112", "O": "0.1491 0.1239 0.1582; 0.1033 0.1004 0.3967; 0.1491 0.1140 0.6486; 0.0848 0.1456 0.8953; 0.0872 0.3605 0.1323; 0.1647 0.3418 0.3951; 0.1075 0.3691 0.6390; 0.1644 0.3797 0.8909; 0.1376 0.6200 0.1374; 0.1079 0.6105 0.4046; 0.1507 0.6161 0.6542; 0.0763 0.6364 0.9034; 0.1031 0.8582 0.1524; 0.1811 0.8481 0.3887; 0.1044 0.8643 0.6311; 0.1561 0.8695 0.8806; 0.3882 0.1848 0.1347; 0.3540 0.1284 0.3999; 0.3982 0.1252 0.6546; 0.3221 0.1117 0.9032; 0.4322 0.3887 0.3776; 0.3590 0.3751 0.6286; 0.4109 0.3873 0.8826; 0.3976 0.6398 0.1394; 0.3737 0.6463 0.4090; 0.3992 0.6244 0.6557; 0.3293 0.6219 0.9026; 0.3301 0.9109 0.1165; 0.4258 0.8993 0.3649; 0.3588 0.8751 0.6280; 0.4090 0.8890 0.8748; 0.6328 0.1270 0.1498; 0.6052 0.1167 0.4006; 0.6485 0.1320 0.6515; 0.5682 0.1490 0.9083; 0.5709 0.3905 0.1372; 0.6844 0.3510 0.3665; 0.6088 0.3791 0.6250; 0.6612 0.3766 0.8767; 0.6476 0.6348 0.1423; 0.6103 0.6117 0.3938; 0.6525 0.6303 0.6492; 0.5800 0.6484 0.8950; 0.5774 0.8808 0.1299; 0.6781 0.8506 0.3691; 0.6036 0.8796 0.6203; 0.6547 0.8813 0.8710; 0.8741 0.1459 0.1584; 0.8523 0.1119 0.4062; 0.9004 0.1241 0.6512; 0.8203 0.1257 0.8920; 0.8271 0.3962 0.1127; 0.9235 0.3740 0.3791; 0.8588 0.3741 0.6284; 0.9119 0.3884 0.8721; 0.8953 0.6318 0.1526; 0.8584 0.6163 0.3974; 0.8991 0.6219 0.6442; 0.8278 0.6146 0.9046; 0.8237 0.8840 0.1262; 0.9275 0.8779 0.3706; 0.8510 0.8812 0.6102; 0.8881 0.8615 0.8554"}}, "notes_on_the_results": {"doubts": ["In r²SCAN, the polar phase distorted past our own limits for counting it as that phase, or changed its variant. It ended 0.28 Å rms from the pure polar phase, with 4 atoms over 0.7 Å from its sites, and 33% of the way to the monoclinic phase.", "The free path reaches the same state as the route by the tetragonal structure over a lower top whose rows are also in step, so that band's barrier may be only an upper bound. The rest of the free path needn't be uniform, though."]}, "run_times": ["tighter r²SCAN+rVV10 relaxations of the phases in our DFT code, 7 runs (95 atoms): 87 to 163 s each on 8 vCPUs (AMD EPYC 9755, Intel Xeon, Intel Xeon 6975P-C).", "one route's r²SCAN+rVV10 relaxations and elastic bands in our DFT code, with starts and steps from PET-MAD, 3 runs (95 atoms): 392 to 1,374 s each on 8 vCPUs (AMD EPYC 9755).", "a search for paths with PET-MAD, and its r²SCAN+rVV10 saddles in our DFT code, 2 runs (95 atoms): 652 to 1,691 s each on 16 vCPUs (AMD EPYC 9755, Intel Xeon 6975P-C).", "r²SCAN+rVV10 single points in our DFT code, with a search for lower electronic states and Bader charges (95 atoms): 2,272 s on 8 vCPUs (AMD EPYC 9755).", "the phases, bands and saddle relaxed again in r²SCAN, in our DFT code, with steps from PET-MAD (95 atoms): 804 s on 8 vCPUs (AMD EPYC 9755).", "tighter r²SCAN relaxations of the phases in our DFT code (95 atoms): 561 s on 8 vCPUs (AMD EPYC 9755).", "r²SCAN single points in our DFT code, with a search for lower electronic states (95 atoms): 465 s on 8 vCPUs (AMD EPYC 9755).", "the phases, bands and saddle relaxed again in PBEsol, in our DFT code, with steps from PET-MAD (95 atoms): 2,286 s on 8 vCPUs (AMD EPYC 9755).", "tighter PBEsol relaxations of the phases in our DFT code (95 atoms): 347 s on 8 vCPUs (AMD EPYC 9755).", "PBEsol single points in our DFT code, with a search for lower electronic states (95 atoms): 438 s on 8 vCPUs (AMD EPYC 9755).", "the phases, bands and saddle relaxed again in LDA, in our DFT code, with steps from PET-MAD (95 atoms): 1,757 s on 8 vCPUs (AMD EPYC 9755).", "tighter LDA relaxations of the phases in our DFT code (95 atoms): 267 s on 8 vCPUs (AMD EPYC 9755).", "LDA single points in our DFT code, with a search for lower electronic states (95 atoms): 296 s on 8 vCPUs (AMD EPYC 9755).", "HSE06 single points in our DFT code, with a search for lower electronic states, 2 runs (95 atoms): 15 to 86 s each on one H100.", "r²SCAN+rVV10 single points in our DFT code, with a search for lower electronic states and Berry phases (95 atoms): 2,088 s on 8 vCPUs (AMD EPYC 9755).", "PBEsol single points in our DFT code, with a search for lower electronic states and Berry phases (95 atoms): 706 s on 8 vCPUs (AMD EPYC 9755).", "LDA single points in our DFT code, with a search for lower electronic states and Berry phases (95 atoms): 443 s on 8 vCPUs (AMD EPYC 9755)."]}